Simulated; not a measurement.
{"film": "Mo", "face": "Mo(111)", "precursor": "Mo(N(CH3)2)4", "co_reactants": ["O3", "H2"], "about": "A calculated cycle of thermal atomic layer deposition (ALD), in growth on one face of the film itself, so it says nothing of nucleation on another material. Its values are calculated, and use a measurement only where they say so. The precursor and the process may never have been tried, and volatility wasn't calculated. * marks an adsorbed species, (g) a gas and (s) a solid. Formulas show which atoms are joined, and no multiple bonds.", "caveat": "In rev-vdW-DF2's tests of this slab with Cl, CO and an adatom, a finer k-mesh than the energies' moved an energy of adsorption by up to 0.03 eV (1.5%), a wider cell (where the site was the same) by 0.010 eV (0.6%), and more held layers by 0.06 eV (3.7%), where the percentages are of those energies' mean size.", "series": ["Thermal ALD on Mo(111) with O3 and then H2, in which the metal's precursor changes", "Thermal ALD on Mo(111) from Mo(N(CH3)2)4, in which the co-reactant changes", "Thermal ALD from Mo(N(CH3)2)4 and O3 and then H2, in which the film or its face changes"], "conditions": "Mo(N(CH3)2)4 at 10 Pa for 2 s, then O3 at 100 Pa for 10 s, then H2 at 100 Pa for 10 s, each followed by 5 s in vacuum.", "method": {"slab": "The slab was cut from the crystal at rev-vdW-DF2's lattice (a = 3.149 Å), and is 9.7 Å thick, with its lowest 50% of atoms held. In rev-vdW-DF2 its surface energy is 8% above that of the lowest face that was tried, (110).", "dft": "Plane-wave PAW DFT in our DFT code. Each adsorbed fragment and each step was calculated alone on a slab about 11 to 14 Å wide. Learned potentials proposed poses and paths, and rev-vdW-DF2 gave the structures and the adsorbates' harmonic vibrations. r²SCAN+rVV10, optB88-vdW and RPBE are single points on those. optB88-vdW is close kin to rev-vdW-DF2, so their agreement shows little. RPBE has no dispersion, and can leave a molecule unbound on those structures, which acts as a false barrier to its landing, so its kinetics means little for bulky precursors.", "network": "The steps were listed by rule: the loss of each ligand, the scissions of small fragments, chosen transfers of H and of ligands, and the ways to volatile products. A step outside that list may be faster. A metal complex or silane that any of our cycles doses is taken only in the pose in which it lands, even where a step makes it on the face. Some have a form that is lower by 0.2 to about 2 eV, so such a step can be far too slow. A larger ligand breaks down only by the one or two routes that a rough search with the learned potential PET-MAD found easiest, and takes H in one order. That choice matters: for one Ru precursor, adding other cycles' carbon fragments cut the growth 7 to 600 times, and the precursor's own deposition thousands of times.", "rates": "Harmonic transition-state theory, on the adsorbates' own modes less a saddle's lowest, with those under 50 cm⁻¹ raised to that, and ideal gases with their full entropy. There's no tunnelling, and equivalent paths count once. Diffusion and a molecule's landing in its adsorbed state are assumed to have no barrier. An atom joins or leaves a solid, with no barrier, as a bare adatom. On a flat face a lone one usually lies well above the solid, so the last ligand may leave more easily at a real step or island. A metal atom can also do so with one of the face's O, as at a kink, and in a further run with one halogen. Either can give etching, which may or may not be real. Where DFT's layers of a compound film's own elements, or of Al or Zn, gather into islands, atoms also pass straight between those and the solids, which can speed etching as well as growth, though a step's values are a lone adatom's. Other atoms first have to leave theirs.", "simulation": "Our own mean-field rate equations, with 15 sites a nm² and nothing fitted to measurements, ran from the clean face for up to 100 cycles. Residues can go on building up for thousands, so even a growth that isn't marked as still changing may later fall, or stop. By-products never return, one with a metal, Si or B but no C or H leaves no faster than its vapour pressure in that functional allows (where it isn't also a reactant, and the calculated solids and 100 Pa of O2 can make it up; RPBE's is often many powers of ten above the others', and can give false etching), and the face keeps its structure. In a cycle, residues stay on top and block the face, and a solid that their chemical potentials favour is only noted. The precursor was also run by itself, on the steps that all its cycles on this face share, and once more with its metal's carbides, nitrides, oxides and phosphides free to grow and one atomic layer of the film within reach. Any carbon of its own can also become graphite, with no barrier, in a third such run, and in no other. In those three its own O, and its N except on a nitride, are crowded as its other fragments are. No other solid has a surface of its own, so the model can miss the growth of an oxide that ends a real window. The cycles ended sooner only where they repeated exactly, or were very slow to integrate. Any others are marked as still changing if their deposit varied by over 5% plus 0.005 atoms a nm² in the last 30, unless they swing. A swing's mean can depend on the time steps. Bare foreign adatoms that are under 1e-20 a site name no solid, unless the face also holds islands of them, or bare carbon chains.", "crowding": "A fragment's binding weakens as in DFT's layers of it, or of one with the same two or more atoms other than H, and steeply beyond the densest, which a small cell can make too sharp for a large ligand. Any other, and NH3, is raised by the layer's spreading pressure times its van der Waals footprint, and if it's volatile by at most its binding. Any attraction in DFT's layers is left out, unless single atoms gather into islands. A gas with a calculated vapour pressure counts as volatile above 1e-4 Pa, a sharp switch that can itself start or stop the growth. Only this cycle's own layers lend their curves, so another cycle on this face may crowd the same fragment differently. A molecule that may lie on top of the layer takes almost no room, so one that evaporates slowly can pile up past a layer. A metal complex's saddle is raised as its reactants are, and any other by the mean of its two sides. There are no hydrogen bonds between unlike species, so NH3 and H2O are hindered too much. In 5678 of our rev-vdW-DF2 calculations of a fragment or a saddle in a layer of another, made after this rule was chosen, the mean rise was 0.52 eV, and 0.80 eV by this rule, whose mean error was 0.50 eV (77% of the rises' mean size). 40% of those layers were of O, CO, Cl or F, and 75% on pure metals. A full layer can jam, since a step's products need their whole size in it, which can give a false lack of growth. Growth can be very sensitive to those sizes: making one residue 7% smaller cut one cycle's a hundredfold, and giving fragments that differ only in H their own sizes, in place of one, moved some onsets by over 200 K, in several functionals alike. The model also assumes that H crowds only H, that bare metal atoms crowd only each other, that a co-reactant's own O, N, halogen, Si, B, Al or Zn species crowd only each other (but for O beside a halide or oxide precursor), and that all the rest crowd each other. In DFT's layers those groups do crowd each other. The assumption stands in for a real layer's defects and for reactions on top of it, so the groups' amounts can add up to more than a real face holds. One further run has a single group. Where a layer was calculated in two cells, and its lone fragment binds more strongly in the wider one than in the narrower, that gain is left out, as is any smaller repulsion. Here an adsorbed metal atom with two or more O and nothing else is crowded as those O are, since by its footprint it would take the place of a layer of O. DFT's few cells of such oxides among O crowd them less than that, so their escape may be underestimated."}, "checks_against_measurements": ["This model missed our pass mark against published processes (70% of each outcome right, and temperatures within 50 K, better than guessing their median and 75% in order). So did an earlier version, whose cases guided its changes. It ran at its own doses, on flat faces, and is fitted to no case, but wasn't built blind to any. Growth counted, self-limited or not, at any temperature that the paper tried, unless one foreign solid stayed favoured. The figures are rev-vdW-DF2's. Its new cases are too few for a pass. Of 6 processes that grew the metal, it grew it in 3, but all of those are just old cases with one more dose. In 6 that grew an oxide or a nitride, it grew no metal, but nothing else either. For 7 precursors, its temperatures of decomposition were a mean 219 K from the published ones (42% of the absolute temperature; +162 K with its sign), or 120 K (23%; +40 K) if their carbon can become graphite, against 85 K for guessing their median. Many of the published ones are only upper bounds, and one is disputed. On the old cases, which are no test of the changes, it grew the metal in 19 of the 24 that did (RPBE in 4, and rev-vdW-DF2 in 2 if every adsorbate crowds every other), and wrongly in 3 of the 11 that didn't. It was off by 78 K (16%; +58 K) in 18 lowest reported temperatures of growth, against 47 K for guessing, and by 267 K (50%; +255 K) in 8 of decomposition, or 126 K (24%; +37 K) with graphite, against 86 K. Temperatures outside 50 to 650 °C count as those ends, and without graphite 9 of the 15 precursors didn't decompose below 650 °C. Most of the processes that grew the metal burn the ligands of Ru, Rh or Ir, and none confirms the model's growth from a chloride, or of a silicide or an aluminide.", "The model also missed our pass mark on published processes for Co, Cu, Ni, Pt, W and four nitrides, with no silicide or aluminide among them. They were listed beforehand, but the model was then changed after runs on closely related cycles, and a few weren't calculated. In rev-vdW-DF2 it grew the metal in 13 of 15 that did (7 if every adsorbate crowds every other, and 4 in RPBE), though two of those were only a Cu precursor's own decomposition. The count stayed at 13 until more of nitrogen's steps were added, which made it 14, but that came after these results had been seen, so the gain is no test. It grew the metal in just 2 of 12 more that had been set aside as poorer tests. It grew a conducting nitride in 2 of 10 that did, and only from 450 °C. Of 28 that gave an oxide, another nitride or nothing, it wrongly grew the conductor in 11 (4 with that crowding), and nothing in 14. With O₂ or O₃ as the only co-reactant, all 12 processes of Co, Cu, Ni and W really gave oxides, but it gave the metal in 7. It was off by a mean 122 K (23% of the absolute temperature; +89 K with its sign) in 11 lowest reported temperatures of growth, most of all on the nitrides, against 79 K for guessing their median. In 11 temperatures of decomposition, many only bounds and none on Cu or Ni, it was off by 264 K (51%; +264 K), or 135 K (26%; +84 K) with graphite, against 66 K. Those figures count as 650 °C the 2 that didn't grow below that, and the 7 that didn't decompose (1 with graphite).", "Against the tabulated enthalpies of 26 whole reactions of 12 precursors (halides, carbonyls and RuO₄), for each molecule of precursor, the mean absolute error was 1.57 eV (47% of the mean size) in rev-vdW-DF2, 1.59 (47%) in r²SCAN+rVV10, 1.94 (57%) in optB88-vdW and 1.76 (52%) in RPBE. Every one was too far uphill in every method, so the methods' spread doesn't show this error. VASP repeated three of them in all but RPBE, and was a further 0.05 to 0.36 eV uphill (2% to 13% of the error). In rev-vdW-DF2, 93 differences between them of over 0.3 eV (5.1 on average) were 15% off, and 95% had the right sign. So rev-vdW-DF2 missed our pass mark (0.5 eV and 15%). For 3 that burn two precursors' ligands, the mean absolute error was 5.53 eV (8.9% of the mean size) in rev-vdW-DF2, 4.46 (7.1%) in r²SCAN+rVV10, 5.67 (9.1%) in optB88-vdW and 4.88 (7.8%) in RPBE. So rev-vdW-DF2 missed our pass mark (the same).", "Against 15 barriers of small molecules on Ru, Rh, Ir and NiAl, derived from measurements (three are those of functionals that match molecular beams, one of them RPBE), the mean absolute error was 0.41 eV (46% of the mean size) in rev-vdW-DF2, 0.50 (55%) in r²SCAN+rVV10, 0.35 (39%) in optB88-vdW and 0.16 (18%) in RPBE. On average rev-vdW-DF2 put the 7 from the gas 0.56 eV (77%) too low, the 5 splittings on the surface 0.29 eV (31%) too low and the 3 recombinations 0.28 eV (22%) too high. In rev-vdW-DF2, 29 differences between them of over 0.2 eV (0.87 on average) were 58% off, and 86% had the right sign. So rev-vdW-DF2 missed our pass mark (0.2 eV and 25%, with differences under 50% off and 85% right in sign). RPBE met it. Trends between faces are barely tested. No measured case had a halogen, a precursor or a large ligand, or was on Mo or a silicide.", "Against 9 binding energies of H, O and small molecules on Ru, Rh and Ir, derived from measurements, the mean absolute error was 0.33 eV (29% of the mean size) in rev-vdW-DF2, 0.49 (43%) in r²SCAN+rVV10, 0.33 (29%) in optB88-vdW and 0.29 (25%) in RPBE. In rev-vdW-DF2, all of them were too strong. RPBE's error is mostly that of NH₃ and two alkanes, which it binds too weakly or not at all. In rev-vdW-DF2, 7 differences between them of over 0.2 eV (0.61 on average) were 25% off, and 100% had the right sign. So rev-vdW-DF2 missed our pass mark (0.2 eV and 25%, with differences under 50% off and 85% right in sign). Trends between faces are barely tested. No measured case had a halogen, a precursor or a large ligand, or was on Mo or a compound."], "this_network": {"fragments": 74, "steps": {"with a saddle": 144, "dropped, since a fragment of theirs falls apart by itself": 2, "left out for want of a value": 1}, "layers": 17, "left_out": ["Mo(N(CH3)2)4* + H* → Mo(N(CH3)2)3* + HN(CH3)2*"]}, "how_steps_are_given": "Each functional's list is the reaction energy and the barrier (electronic, in eV), and log10 of the rate constant per second at 200, 300 and 400 °C. All are for the bare face, and count from reactants that lie apart, so crowding changes them. A rate is the constant times each reactant's coverage, and a landing's is for one site at its dose's pressure. The bonds and the prefactor are rev-vdW-DF2's, and the prefactor goes with the electronic barrier at 300 °C. The lists of fastest steps rank only scissions, chosen transfers and desorption, and not additions or most other reverse steps, which may be faster.", "cycle": {"simulation": "rev-vdW-DF2's at 375 °C", "outcome": "self-limited growth", "its last cycle's balance for each Mo atom, to two figures, without traces but with side reactions, which an endless supply of gas can make huge": "Mo(N(CH3)2)4(g) + 9.7e+06 O3(g) → Mo(s) + 0.23 CH3NCH2(g) + 7.2 CO2(g) + 0.38 CO(g) + 3.5 H2(g) + 1.9 N2(g) + 1.5e+07 O2(g) + 7.9 H2O(g)", "doubt": "For its gases to leave at 375 °C, the model's crowding has to weaken their binding: O2's by at least 5.2 eV. On a real face they may stay, or react in another way.", "route": "One closed route along that cycle's net flows, for one unit of Mo. Others run beside it, so its net reaction needn't be the balance. On balance this route takes up no H2.", "net": {"reaction": "Mo(N(CH3)2)4(g) + 16/3 O3(g) → Mo(s) + 8 CO2(g) + 12 H2(g) + 2 N2(g)", "electronic energy, and free energy at 200, 300 and 400 °C with each gas at 1 bar, in eV": {"rev-vdW-DF2": [-35.77, -47.3, -49.25, -51.23], "r²SCAN+rVV10": [-37.03, -48.57, -50.52, -52.49], "optB88-vdW": [-36.2, -47.73, -49.68, -51.65], "RPBE": [-37.23, -48.76, -50.71, -52.68]}, "agreement": "The functionals agree on the sign at 300 °C, where they differ by up to 1.46 eV, or 3% of its mean size.", "by_other_methods": {"about": "Enthalpy at 298 K, partly from measurement. The gases and the solid's free atoms are in each method, in Gaussians, with rev-vdW-DF2's vibrations. The atoms condense by their elements' measured enthalpies of sublimation (CRC Handbook, 2000), and a compound forms from its elements in rev-vdW-DF2. It has no spin–orbit coupling, whose lowering of a heavy atom would put deposition further downhill. No rate or simulation uses it. Against the tabulated enthalpies of 12 reductions of gaseous halides and oxides by H₂, the mean absolute error was 0.46 eV (20% of the mean size) in ωB97M-V, 0.55 (23%) in ωB97M(2) and 0.35 (15%) in CCSD(T). So ωB97M-V missed our pass mark (0.5 eV and 15%). On the 26 reactions by which the slabs' methods were checked, the mean absolute error was 0.72 eV (21% of the mean size) in ωB97M-V, 0.85 (25%) in ωB97M(2) and 0.32 (9.4%) in CCSD(T). On the 3 that burn ligands, the mean absolute error was 1.68 eV (2.7% of the mean size) in ωB97M-V, 1.68 (2.7%) in ωB97M(2) and 0.32 (2.1%) in CCSD(T) (on the 1 that gave a value). No scored case had Rh or Ir.", "enthalpy_at_25_°C_eV": {"CCSD(T)": -41.96, "ωB97M-V": -42.83, "ωB97M(2)": -42.82}}}, "doses": [{"dose": "Mo(N(CH3)2)4", "sum": "Mo(N(CH3)2)4(g) → Mo(s) + 12 H2(g) + 2 N2(g) + 4 C2*", "steps": [{"step": "Mo(N(CH3)2)4(g) → Mo(N(CH3)2)4*", "rev-vdW-DF2": [-3.58, 0.0, 3.7, 3.6, 3.6], "r²SCAN+rVV10": [-4.0, 0.0, 3.7, 3.6, 3.6], "optB88-vdW": [-3.58, 0.0, 3.7, 3.6, 3.6], "RPBE": [-0.41, 0.0, -1.1, -1.6, -2.0]}, {"step": "Mo(N(CH3)2)4* → Mo(N(CH3)2)3* + N(CH3)2*", "rev-vdW-DF2": [-3.11, 0.01, 12.4, 12.4, 12.5], "r²SCAN+rVV10": [-3.28, 0.02, 12.3, 12.4, 12.4], "optB88-vdW": [-3.07, 0.0, 12.5, 12.6, 12.6], "RPBE": [-3.34, 0.0, 12.9, 12.9, 12.8], "bonds_at_the_saddle": "Mo–N 2.57 Å", "log10_prefactor": 12.6}, {"step": "Mo(N(CH3)2)3* → Mo(N(CH3)2)2* + N(CH3)2*", "rev-vdW-DF2": [-0.51, 0.08, 12.1, 12.3, 12.3], "r²SCAN+rVV10": [-0.63, 0.09, 12.0, 12.1, 12.3], "optB88-vdW": [-0.45, 0.07, 12.2, 12.4, 12.4], "RPBE": [-0.52, 0.0, 13.0, 13.0, 13.0], "bonds_at_the_saddle": "Mo–N 2.74 Å", "log10_prefactor": 13.0}, {"step": "Mo(N(CH3)2)2* → Mo(CH3NCH2)(N(CH3)2)* + H*", "rev-vdW-DF2": [-0.17, 0.47, 9.4, 10.0, 10.5], "r²SCAN+rVV10": [-0.28, 0.49, 9.1, 9.8, 10.3], "optB88-vdW": [-0.06, 0.55, 8.6, 9.3, 9.9], "RPBE": [0.01, 0.57, 8.3, 9.1, 9.7], "bonds_at_the_saddle": "C–H 1.57 Å", "log10_prefactor": 14.1}, {"step": "Mo(CH3NCH2)(N(CH3)2)* → Mo(N(CH3)2)* + CH3NCH2*", "rev-vdW-DF2": [-0.05, 0.63, 6.5, 7.7, 8.6], "r²SCAN+rVV10": [-0.04, 0.69, 5.9, 7.2, 8.2], "optB88-vdW": [-0.08, 0.55, 7.3, 8.4, 9.2], "RPBE": [-0.04, 0.48, 8.2, 9.1, 9.8], "bonds_at_the_saddle": "Mo–N 2.76 Å", "log10_prefactor": 13.3}, {"step": "Mo(N(CH3)2)* → Mo(CH3NCH2)* + H*", "rev-vdW-DF2": [-0.02, 0.55, 8.1, 8.9, 9.5], "r²SCAN+rVV10": [-0.1, 0.54, 8.2, 9.0, 9.6], "optB88-vdW": [0.04, 0.63, 7.2, 8.2, 8.9], "RPBE": [0.2, 0.62, 7.4, 8.3, 9.0], "bonds_at_the_saddle": "C–H 1.56 Å", "log10_prefactor": 13.8}, {"step": "Mo(CH3NCH2)* → Mo* + CH3NCH2*", "rev-vdW-DF2": [-0.06, 0.65, 6.1, 7.4, 8.3], "r²SCAN+rVV10": [-0.03, 0.71, 5.5, 6.8, 7.8], "optB88-vdW": [-0.06, 0.61, 6.5, 7.7, 8.5], "RPBE": [0.01, 0.52, 7.5, 8.5, 9.2], "bonds_at_the_saddle": "Mo–N 2.76 Å", "log10_prefactor": 13.1}, {"step": "N(CH3)2* → CH3NCH2* + H*", "times": "2", "rev-vdW-DF2": [-0.3, 0.61, 7.2, 8.2, 8.8], "r²SCAN+rVV10": [-0.33, 0.66, 6.7, 7.7, 8.5], "optB88-vdW": [-0.26, 0.68, 6.5, 7.6, 8.4], "RPBE": [-0.24, 0.64, 6.9, 7.9, 8.6], "bonds_at_the_saddle": "C–H 1.55 Å", "log10_prefactor": 13.6}, {"step": "CH3NCH2* → CH3NCH* + H*", "times": "4", "rev-vdW-DF2": [-0.12, 0.51, 9.1, 9.9, 10.4], "r²SCAN+rVV10": [-0.21, 0.52, 9.0, 9.8, 10.3], "optB88-vdW": [-0.04, 0.55, 8.7, 9.5, 10.1], "RPBE": [0.03, 0.49, 9.3, 10.1, 10.5], "bonds_at_the_saddle": "C–H 1.62 Å", "log10_prefactor": 14.3}, {"step": "CH3NCH* → CH3NC* + H*", "times": "4", "rev-vdW-DF2": [-0.39, 0.32, 10.4, 10.8, 11.1], "r²SCAN+rVV10": [-0.42, 0.34, 10.2, 10.7, 11.0], "optB88-vdW": [-0.38, 0.37, 9.9, 10.4, 10.8], "RPBE": [-0.42, 0.34, 10.2, 10.7, 11.0], "bonds_at_the_saddle": "C–H 1.44 Å", "log10_prefactor": 13.7}, {"step": "CH3NC* → CH2NC* + H*", "times": "4", "rev-vdW-DF2": [-0.07, 0.69, 6.4, 7.5, 8.2], "r²SCAN+rVV10": [-0.15, 0.68, 6.6, 7.6, 8.3], "optB88-vdW": [-0.03, 0.78, 5.5, 6.7, 7.6], "RPBE": [0.06, 0.85, 4.8, 6.1, 7.1], "bonds_at_the_saddle": "C–H 1.49 Å", "log10_prefactor": 13.6}, {"step": "CH2NC* → CHNC* + H*", "times": "4", "rev-vdW-DF2": [-0.32, 0.39, 10.1, 10.6, 10.9], "r²SCAN+rVV10": [-0.38, 0.38, 10.1, 10.6, 11.0], "optB88-vdW": [-0.3, 0.44, 9.6, 10.1, 10.6], "RPBE": [-0.4, 0.35, 10.5, 10.9, 11.2], "bonds_at_the_saddle": "C–H 1.51 Å", "log10_prefactor": 14.0}, {"step": "CHNC* → CN* + CH*", "times": "4", "rev-vdW-DF2": [-0.98, 0.66, 6.6, 7.7, 8.6], "r²SCAN+rVV10": [-1.08, 0.63, 6.9, 8.0, 8.8], "optB88-vdW": [-0.92, 0.7, 6.1, 7.3, 8.2], "RPBE": [-0.73, 0.83, 4.8, 6.2, 7.3], "bonds_at_the_saddle": "N–C 1.79 Å", "log10_prefactor": 13.5}, {"step": "CN* → C* + N*", "times": "4", "rev-vdW-DF2": [-0.18, 0.78, 5.0, 6.4, 7.4], "r²SCAN+rVV10": [-0.16, 0.86, 4.1, 5.7, 6.8], "optB88-vdW": [-0.2, 0.79, 5.0, 6.4, 7.4], "RPBE": [-0.17, 0.79, 4.9, 6.3, 7.3], "bonds_at_the_saddle": "C–N 1.98 Å", "log10_prefactor": 13.3}, {"step": "CH* → C* + H*", "times": "4", "rev-vdW-DF2": [0.03, 0.78, 6.3, 7.5, 8.4], "r²SCAN+rVV10": [-0.04, 0.78, 6.2, 7.5, 8.4], "optB88-vdW": [0.02, 0.84, 5.6, 7.0, 7.9], "RPBE": [0.0, 0.78, 6.3, 7.5, 8.4], "bonds_at_the_saddle": "C–H 1.49 Å", "log10_prefactor": 14.4}, {"step": "2 H* → H2*", "times": "12", "rev-vdW-DF2": [0.9, 1.0, 2.9, 4.7, 6.0], "r²SCAN+rVV10": [1.05, 1.12, 1.6, 3.7, 5.1], "optB88-vdW": [0.91, 1.03, 2.6, 4.5, 5.8], "RPBE": [0.9, 1.0, 2.9, 4.7, 6.0], "bonds_at_the_saddle": "H–H 1.21 Å", "log10_prefactor": 13.5}, {"step": "H2* → H2(g)", "times": "12", "rev-vdW-DF2": [0.22, 0.22, 12.4, 12.7, 12.9], "r²SCAN+rVV10": [0.3, 0.3, 11.6, 12.0, 12.3], "optB88-vdW": [0.19, 0.19, 12.8, 13.0, 13.1], "RPBE": [0.03, 0.03, 13.0, 13.1, 13.1], "log10_prefactor": 14.7}, {"step": "2 N* → N2*", "times": "2", "rev-vdW-DF2": [1.75, 1.91, -6.9, -3.4, -0.9], "r²SCAN+rVV10": [1.78, 1.98, -7.8, -4.1, -1.5], "optB88-vdW": [1.78, 1.94, -7.2, -3.7, -1.1], "RPBE": [1.71, 1.89, -6.8, -3.3, -0.8], "bonds_at_the_saddle": "N–N 1.68 Å", "log10_prefactor": 13.3}, {"step": "N2* → N2(g)", "times": "2", "rev-vdW-DF2": [1.41, 1.41, 1.6, 4.1, 5.9], "r²SCAN+rVV10": [1.54, 1.54, 0.1, 2.9, 4.9], "optB88-vdW": [1.26, 1.26, 3.2, 5.4, 7.0], "RPBE": [0.43, 0.43, 12.0, 12.7, 13.1], "log10_prefactor": 16.5}, {"step": "Mo* → Mo(s)", "reaction_energy_eV": {"rev-vdW-DF2": -0.21, "r²SCAN+rVV10": -0.24, "optB88-vdW": -0.19, "RPBE": -0.17}}, {"step": "CCO* → C2* + O*", "times": "4", "rev-vdW-DF2": [-1.1, 0.66, 6.5, 7.6, 8.5], "r²SCAN+rVV10": [-1.18, 0.64, 6.6, 7.8, 8.6], "optB88-vdW": [-1.12, 0.63, 6.7, 7.9, 8.7], "RPBE": [-0.87, 0.75, 5.5, 6.8, 7.8], "bonds_at_the_saddle": "C–O 1.70 Å", "log10_prefactor": 13.4}, {"step": "C* + O* → CO*", "times": "4", "rev-vdW-DF2": [0.9, 1.55, -2.9, -0.1, 1.9], "r²SCAN+rVV10": [0.99, 1.65, -4.0, -1.0, 1.2], "optB88-vdW": [0.9, 1.55, -3.0, -0.1, 1.9], "RPBE": [0.62, 1.44, -1.8, 0.8, 2.7], "bonds_at_the_saddle": "C–O 1.76 Å", "log10_prefactor": 13.5}, {"step": "CO* + C* → CCO*", "times": "4", "rev-vdW-DF2": [-0.58, 0.14, 10.9, 11.2, 11.4], "r²SCAN+rVV10": [-0.63, 0.12, 11.2, 11.4, 11.6], "optB88-vdW": [-0.54, 0.15, 10.9, 11.2, 11.4], "RPBE": [-0.52, 0.14, 11.0, 11.3, 11.5], "bonds_at_the_saddle": "C–C 2.15 Å", "log10_prefactor": 12.5}]}, {"dose": "O3", "sum": "16/3 O3(g) + 4 C2* → 8 CO2(g)", "steps": [{"step": "O3(g) → 3 O*", "times": "16/3", "note": "No minimum was found for O3*, whose pieces stand for it.", "rev-vdW-DF2": [-12.58, 0.0, 5.1, 5.0, 5.0], "r²SCAN+rVV10": [-13.39, 0.0, 5.1, 5.0, 5.0], "optB88-vdW": [-12.69, 0.0, 5.1, 5.0, 5.0], "RPBE": [-11.01, 0.0, 5.1, 5.0, 5.0]}, {"step": "C2* + O* → CCO*", "times": "4", "rev-vdW-DF2": [1.1, 1.76, -5.7, -2.5, -0.2], "r²SCAN+rVV10": [1.18, 1.82, -6.4, -3.0, -0.7], "optB88-vdW": [1.12, 1.76, -5.7, -2.5, -0.2], "RPBE": [0.87, 1.62, -4.3, -1.2, 0.9], "bonds_at_the_saddle": "C–O 1.70 Å", "log10_prefactor": 13.0}, {"step": "CCO* → CO* + C*", "times": "4", "rev-vdW-DF2": [0.58, 0.72, 5.8, 7.1, 8.0], "r²SCAN+rVV10": [0.63, 0.75, 5.5, 6.9, 7.8], "optB88-vdW": [0.54, 0.69, 6.2, 7.4, 8.3], "RPBE": [0.52, 0.65, 6.6, 7.7, 8.6], "bonds_at_the_saddle": "C–C 2.15 Å", "log10_prefactor": 13.5}, {"step": "C* + O* → CO*", "times": "4", "values": "as above"}, {"step": "CO* + O* → CO2*", "times": "8", "rev-vdW-DF2": [0.59, 1.16, 0.4, 2.6, 4.1], "r²SCAN+rVV10": [0.58, 1.12, 0.9, 2.9, 4.4], "optB88-vdW": [0.52, 1.18, 0.2, 2.4, 4.0], "RPBE": [0.25, 1.17, 0.3, 2.5, 4.0], "bonds_at_the_saddle": "O–C 1.57 Å", "log10_prefactor": 12.8}, {"step": "CO2* → CO2(g)", "times": "8", "rev-vdW-DF2": [2.0, 2.0, -4.9, -1.3, 1.3], "r²SCAN+rVV10": [2.23, 2.23, -7.4, -3.3, -0.4], "optB88-vdW": [2.03, 2.03, -5.2, -1.5, 1.1], "RPBE": [1.29, 1.29, 2.6, 5.0, 6.6], "log10_prefactor": 16.4}]}]}, "competing_reactions": {"fastest_steps_of_each_reactant_and_ligand": {"Mo(N(CH3)2)4*": [{"step": "Mo(N(CH3)2)4* → Mo(N(CH3)2)3* + N(CH3)2*", "values": "as above"}, {"step": "Mo(N(CH3)2)4* → Mo(CH3NCH2)(N(CH3)2)3* + H*", "rev-vdW-DF2": [-1.06, 0.31, 11.3, 11.5, 11.7], "r²SCAN+rVV10": [-1.22, 0.33, 11.1, 11.4, 11.5], "optB88-vdW": [-0.95, 0.33, 11.2, 11.4, 11.6], "RPBE": [-0.78, 0.28, 11.7, 11.8, 11.9], "bonds_at_the_saddle": "C–H 1.52 Å", "log10_prefactor": 14.3}, {"step": "Mo(N(CH3)2)4* + O* → Mo(CH3NCH2)(N(CH3)2)3* + OH*", "rev-vdW-DF2": [-0.44, 0.73, 6.8, 7.8, 8.5], "r²SCAN+rVV10": [-0.58, 0.69, 7.2, 8.1, 8.8], "optB88-vdW": [-0.34, 0.71, 7.0, 8.0, 8.7], "RPBE": [-0.38, 0.73, 6.7, 7.8, 8.5], "bonds_at_the_saddle": "C–H 1.41 Å, H–O 1.25 Å", "log10_prefactor": 14.2}, {"step": "Mo(N(CH3)2)4* → Mo(N(CH3)2)4(g)", "rev-vdW-DF2": [3.58, 3.58, -16.0, -9.5, -4.9], "r²SCAN+rVV10": [4.0, 4.0, -20.5, -13.2, -8.1], "optB88-vdW": [3.58, 3.58, -16.0, -9.5, -4.9], "RPBE": [0.41, 0.41, 13.0, 13.1, 13.1], "log10_prefactor": 22.0}], "H2*": [{"step": "H2* → H2(g)", "values": "as above"}, {"step": "H2* → 2 H*", "rev-vdW-DF2": [-0.9, 0.1, 12.6, 12.6, 12.7], "r²SCAN+rVV10": [-1.05, 0.07, 12.9, 12.9, 12.9], "optB88-vdW": [-0.91, 0.12, 12.4, 12.5, 12.5], "RPBE": [-0.9, 0.1, 12.6, 12.6, 12.7], "bonds_at_the_saddle": "H–H 1.21 Å", "log10_prefactor": 13.5}], "N(CH3)2*": [{"step": "N(CH3)2* → CH3NCH2* + H*", "values": "as above"}]}, "the_precursor_alone": {"about": "One dose and purge of the precursor on the clean face at 400 °C, in rev-vdW-DF2's simulation.", "gases_given_off_less_taken_up_per_nm2": {"H2(g)": 17, "N2(g)": 2.8, "Mo(N(CH3)2)4(g)": -1.5, "CH3NCH2(g)": 0.35}, "left_on_each_nm2": {"C2*": 5.7, "Mo*": 0.97, "N*": 0.13, "C*": 0.051}, "one_of_its_routes": "Mo(N(CH3)2)4(g) → Mo(s) + 12 H2(g) + 2 N2(g) + 4 C2*", "steps": [{"step": "Mo(N(CH3)2)4(g) → Mo(N(CH3)2)4*", "values": "as above"}, {"step": "Mo(N(CH3)2)4* → Mo(N(CH3)2)3* + N(CH3)2*", "values": "as above"}, {"step": "Mo(N(CH3)2)3* → Mo(N(CH3)2)2* + N(CH3)2*", "values": "as above"}, {"step": "Mo(N(CH3)2)2* → Mo(CH3NCH2)(N(CH3)2)* + H*", "values": "as above"}, {"step": "Mo(CH3NCH2)(N(CH3)2)* → Mo(N(CH3)2)* + CH3NCH2*", "values": "as above"}, {"step": "Mo(N(CH3)2)* → Mo(CH3NCH2)* + H*", "values": "as above"}, {"step": "Mo(CH3NCH2)* → Mo* + CH3NCH2*", "values": "as above"}, {"step": "N(CH3)2* → CH3NCH2* + H*", "times": "2", "values": "as above"}, {"step": "CH3NCH2* → CH3NCH* + H*", "times": "4", "values": "as above"}, {"step": "CH3NCH* → CH3NC* + H*", "times": "4", "values": "as above"}, {"step": "CH3NC* → CH2NC* + H*", "times": "4", "values": "as above"}, {"step": "CH2NC* → CHNC* + H*", "times": "4", "values": "as above"}, {"step": "CHNC* → CN* + CH*", "times": "4", "values": "as above"}, {"step": "CN* → C* + N*", "times": "4", "values": "as above"}, {"step": "CH* → C* + H*", "times": "4", "values": "as above"}, {"step": "2 C* → C2*", "times": "4", "rev-vdW-DF2": [-0.78, 1.27, -0.8, 1.6, 3.3], "r²SCAN+rVV10": [-0.82, 1.28, -0.8, 1.6, 3.2], "optB88-vdW": [-0.76, 1.18, 0.2, 2.4, 4.0], "RPBE": [-0.76, 1.16, 0.5, 2.6, 4.2], "bonds_at_the_saddle": "C–C 3.21 Å", "log10_prefactor": 12.8}, {"step": "2 H* → H2*", "times": "12", "values": "as above"}, {"step": "H2* → H2(g)", "times": "12", "values": "as above"}, {"step": "2 N* → N2*", "times": "2", "values": "as above"}, {"step": "N2* → N2(g)", "times": "2", "values": "as above"}, {"step": "Mo* → Mo(s)", "values": "as above"}]}, "by_thermodynamics": {"about": "Each reactant's most favourable overall reaction by itself or with the film, whatever its rate, among the calculated solids and this network's gases, by rev-vdW-DF2's free energy at 300 °C.", "Mo(N(CH3)2)4": {"reaction": "23 Mo(s) + Mo(N(CH3)2)4(g) → 8 Mo2C(s) + 4 Mo2N(s) + 12 H2(g)", "electronic energy, and free energy at 200, 300 and 400 °C with each gas at 1 bar, in eV": {"rev-vdW-DF2": [-6.61, -15.47, -16.73, -18.03], "r²SCAN+rVV10": [-4.98, -13.84, -15.09, -16.4], "optB88-vdW": [-6.14, -14.99, -16.25, -17.55], "RPBE": [-2.38, -11.24, -12.49, -13.79]}, "agreement": "The functionals agree on the sign at 300 °C, where they differ by up to 4.24 eV, or 28% of its mean size."}, "O3": {"reaction": "3/2 Mo(s) + O3(g) → 3/2 MoO2(s)", "electronic energy, and free energy at 200, 300 and 400 °C with each gas at 1 bar, in eV": {"rev-vdW-DF2": [-10.72, -9.65, -9.43, -9.23], "r²SCAN+rVV10": [-11.53, -10.45, -10.24, -10.03], "optB88-vdW": [-11.21, -10.13, -9.92, -9.71], "RPBE": [-9.26, -8.18, -7.97, -7.76]}, "agreement": "The functionals agree on the sign at 300 °C, where they differ by up to 2.27 eV, or 24% of its mean size."}, "H2": "none"}, "decomposition_in_the_gas": {"method": "Single points in Gaussian bases in our DFT code, on PBE0-D3(BJ) structures, for the single steps that a search with the learned potential OrbMol-v2 found likeliest. Saddles have transition-state theory's rates, and bonds that break without one a ceiling, from rejoining at every collision. The rates are for 10 Pa of the vapour in 100 Pa of N2, and are forward ones alone, so less is lost where the products rejoin. Surfaces, chains and routes of several steps aren't counted, and can be far faster. Against 5 measured rates of silanes' and aluminium alkyls' eliminations at high pressure, the rates were off by a mean factor of 18.1 in ωB97M-V, 19.8 in PBE0-D3(BJ) and 86.0 in r²SCAN-D4. As free-energy barriers, in ωB97M-V, 8 differences between them of over 0.2 eV (0.68 on average) were 29% off, and 100% had the right sign. So ωB97M-V missed our pass mark (tenfold, with differences under 50% off and 85% right in sign). No transition metal's rate was checked, nor the slowing at low pressure. These rates aren't in the simulation.", "Mo(N(CH3)2)4": {"fastest_at_400_°C": "Mo(N(CH3)2)4 → Mo(N(CH3)2)3(CH3N) + CH3", "log10 of a ceiling on the calculated channels' forward rate per second at 200, 300 and 400 °C": {"ωB97M-V": [-1.0, 2.5, 5.1], "PBE0-D3(BJ)": [0.7, 4.1, 6.2], "r²SCAN-D4": [4.8, 6.6, 6.8], "ωB97M(2)": [0.7, 4.1, 6.2]}}, "O3": {"fastest_at_400_°C": "O3 → O2 + O", "log10 of a ceiling on the calculated channels' forward rate per second at 200, 300 and 400 °C": {"ωB97M-V": [0.5, 1.8, 2.7], "PBE0-D3(BJ)": [0.5, 1.8, 2.7], "r²SCAN-D4": [-1.4, 0.2, 1.4], "ωB97M(2)": [0.3, 1.6, 2.5], "CCSD(T)": [-1.6, 0.1, 1.3]}}, "H2": {"fastest_at_400_°C": "H2 → 2 H", "log10 of a ceiling on the calculated channels' forward rate per second at 200, 300 and 400 °C": {"ωB97M-V": [-39.8, -31.6, -25.8], "PBE0-D3(BJ)": [-38.0, -30.1, -24.5], "r²SCAN-D4": [-39.4, -31.3, -25.6], "ωB97M(2)": [-39.8, -31.6, -25.8], "CCSD(T)": [-40.2, -31.9, -26.1]}}}}, "simulated_growth": {"about": "Simulated every 25 °C. Growth is the metal's atoms a nm² in the last cycle, and counts from 0.15. It's unlimited, as in chemical vapour deposition, if it's over 30 or if a dose of the precursor by itself still deposits over a quarter as much after 200 to 1,900 s of it, on the shared steps, which lack any traps or routes that this cycle's add. That deposit may then still be changing, by tenfold or more. What one reactant deposits otherwise is named at about that share, and etching is a net loss of the metal. Such rates assume an endless supply of gas. Self-limited growth needn't be saturated, since the cycle may clear the residues that stop a reactant by itself. A window is where growth is self-limited, the metal's share of the deposit is within 9 at.% of the film's, the precursor doesn't go on depositing with its residues, and no foreign solid is named. One is named only if it's favoured at the end of every dose (in unlimited growth, of the precursor's), among the elements and the incomplete set of compounds, nearly all binary, that were calculated. The face also has to hold over one atom a nm² of each of its foreign elements, even if only in whole ligands, so a solid may be favoured within a window too. Of several, the one that gains most for each of its atoms is named, though another may be more stable. All four functionals put every checked deposition from a halide, a carbonyl or RuO4 too far uphill, by about half of its enthalpy's mean size, so a lack of growth, or etching, may be false even where they agree.", "doubt": "The precursor's carbon has no sink in the model's main runs, so any that stays shuts the face, and limits the growth by assumption. A lack of deposition by the precursor alone, or a window's upper end, is therefore no sign that it's stable. In the other limit, if its carbon can also become graphite with no barrier, which may be too easy, the precursor alone first goes on depositing at 225 °C in rev-vdW-DF2. Only bare C atoms and chains become graphite, so any other fragments can jam the face, and delay that by over 100 K. MoO3 leaves as fast as its vapour pressure in the model allows at 625 to 650 °C in rev-vdW-DF2; 300 to 375 °C in RPBE. That rate is an upper bound, and the pressure can be several powers of ten off, so any etching, onset or end of growth there is unsure. Up to 400 °C the film is etched as MoO3 in only some functionals (325 to 400 °C in RPBE), so that may be their error. At 325 °C that gas's vapour pressure is about 1e-17 Pa in rev-vdW-DF2, 1e-21 Pa in r²SCAN+rVV10, 1e-19 Pa in optB88-vdW and 1e-6 Pa in RPBE. Near or below the simulated amounts of N* and O*, DFT's layers rebuild the face or react, so their saturation is unsure, and a real face may go on reacting. Whether rev-vdW-DF2 has a window rests on which adsorbates are assumed to crowd each other.", "rev-vdW-DF2": {"outcomes": {"50 to 275 °C": "no growth of Mo, with solid MoO2 favoured", "300 to 325 °C": "self-limited growth, with solid MoO2 favoured", "350 to 650 °C": "self-limited growth"}, "°C": [100, 150, 200, 250, 300, 350, 400], "Mo in a cycle": [0, 0, 0, 0, 1.2, 1.4, 1.6], "Mo from the precursor alone, with no sink for its carbon": [0, 0, 0.0052, 0.016, 0.0051, 0, 0], "Mo from the precursor alone, if its residues can form solids, and its carbon graphite, with no barrier": [0.013, 0.007, 0.056, 0.54, 3.3, 11, 14], "C left in broken ligands by its first dose": [9.5, 8.7, 7.9, 7.2, 7.8, 10, 11], "at_275_°C_where_the_cycles_give_no_growth": {"left_on_each_nm2": {"O*": 12, "MoO3*": 3.4, "MoO2*": 0.81}, "most_limiting_step": "The face is still slowly filling with C, of which the doses remove less than they bring."}}, "r²SCAN+rVV10": {"outcomes": {"50 to 325 °C": "no growth of Mo, with solid MoO2 favoured", "350 °C": "self-limited growth, with solid MoO2 favoured", "375 to 650 °C": "self-limited growth"}, "°C": [100, 150, 200, 250, 300, 350, 400], "Mo in a cycle": [0, 0, 0, 0, 0, 1.2, 1.4], "Mo from the precursor alone, with no sink for its carbon": [0, 0, 0, 0, 0.0067, 0, 0], "Mo from the precursor alone, if its residues can form solids, and its carbon graphite, with no barrier": [0.023, 0.0077, 0.015, 0.21, 1.6, 6.7, 12], "C left in broken ligands by its first dose": [8.6, 8.6, 8.4, 7.8, 8.0, 9.1, 11], "at_325_°C_where_the_cycles_give_no_growth": {"left_on_each_nm2": {"O*": 11, "MoO2*": 2.8, "MoO(N(CH3)2)*": 2.7, "MoO3*": 2.4}, "most_limiting_step": "Mo(N(CH3)2)* → Mo(CH3NCH2)* + H*, in the dose and purge of Mo(N(CH3)2)4. Its barrier on the bare face is 0.54 eV. Made ten times faster both ways, it raises the growth a few cycles later from 0.051 to 1.3, the most of 30 tried that pile up no residue. Over the last 20 of 200 more cycles the mean growth is 1.3 with that haste, and 0.054 without."}}, "optB88-vdW": {"outcomes": {"50 to 300 °C": "no growth of Mo, with solid MoO2 favoured", "325 to 350 °C": "self-limited growth, with solid MoO2 favoured", "375 to 650 °C": "self-limited growth"}, "°C": [100, 150, 200, 250, 300, 350, 400], "Mo in a cycle": [0, 0, 0, 0, 0, 2.4, 2.4], "Mo from the precursor alone, with no sink for its carbon": [0, 0, 0, 0.028, 0.012, 0, 0], "Mo from the precursor alone, if its residues can form solids, and its carbon graphite, with no barrier": [0.049, 0.044, 0.053, 0.33, 1.7, 9.3, 42], "C left in broken ligands by its first dose": [9.7, 9.0, 8.7, 7.3, 7.7, 9.5, 11]}, "RPBE": {"outcomes": {"50 to 300 °C": "no growth of Mo, with solid Mo4O11 favoured", "325 °C": "etching, with solid Mo4O11 favoured", "350 to 650 °C": "etching"}, "°C": [100, 150, 200, 250, 300, 350, 400], "Mo in a cycle": [0, 0, 0, 0, -0.1, -2.6, -5.8], "Mo from the precursor alone, with no sink for its carbon": [0, 0, 0, 0, 0, 0, 0], "Mo from the precursor alone, if its residues can form solids, and its carbon graphite, with no barrier": [0, 0, 0, 0, 0, 0, 0], "C left in broken ligands by its first dose": [3.7, 2.8, 1.5, 0.78, 0.59]}, "rev-vdW-DF2, if every adsorbate crowds every other": {"50 to 150 °C": "no growth of Mo, with solid C favoured", "175 to 425 °C": "no growth of Mo, with solid C favoured; the precursor by itself deposits more if its residues can form MoC", "450 to 550 °C": "no growth of Mo, with solid MoO2 favoured; the precursor by itself deposits more if its residues can form MoC", "575 to 600 °C": "self-limited growth, with solid Mo2C favoured", "625 to 650 °C": "self-limited growth"}}, "one_simulated_cycle": {"about": "Cycle 100 of rev-vdW-DF2's simulation at 375 °C, on each nm². Only the largest amounts are given.", "doses": [{"dose": "Mo(N(CH3)2)4", "gases_given_off_less_taken_up": {"H2(g)": 18, "N2(g)": 2.9, "Mo(N(CH3)2)4(g)": -1.5, "CO(g)": 0.58, "CH3NCH2(g)": 0.35, "CO2(g)": 0.042}, "left_after_its_purge": {"C2*": 5.5, "MoO2*": 3.0, "O*": 1.4, "MoO3*": 1.1, "Mo*": 0.84, "N*": 0.42}}, {"dose": "O3", "gases_given_off_less_taken_up": {"O2(g)": 22000000, "O3(g)": -15000000, "CO2(g)": 11}, "left_after_its_purge": {"O*": 12, "MoO3*": 3.1, "MoO2*": 1.0, "Mo*": 0.84, "N*": 0.42}}, {"dose": "H2", "gases_given_off_less_taken_up": {"H2(g)": -12, "H2O(g)": 12}, "left_after_its_purge": {"MoO2*": 3.2, "O*": 1.5, "MoO3*": 1.2, "Mo*": 0.84, "N*": 0.42}}]}, "simulated_window_up_to_400_°C": {"rev-vdW-DF2": "350 to 400 °C", "r²SCAN+rVV10": "375 to 400 °C", "optB88-vdW": "375 to 400 °C", "RPBE": "none", "agreement": "The functionals disagree on whether there is one.", "rev-vdW-DF2, if every adsorbate crowds every other": "none", "rev-vdW-DF2, if the steps whose tops weren't found have no barrier": "350 to 400 °C", "what the precursor's own deposition leaves of each window if its carbon can also become graphite with no barrier": {"rev-vdW-DF2": "none", "r²SCAN+rVV10": "none", "optB88-vdW": "none"}, "caveat": "Within rev-vdW-DF2's window, a long dose of the precursor by itself favours solid MoC. It might go on decomposing on that solid, which the model can't show, so a real window may end far lower.", "solids_within_a_cycle": "At 375 °C rev-vdW-DF2 favours solid MoC after Mo(N(CH3)2)4, by 0.30 eV an atom; and MoO2 after O3, by 1.54 eV an atom. The model keeps such atoms on top, for another dose to remove, so a real film may be less pure, or that solid.", "self-limited growth, without the window's other conditions": {"rev-vdW-DF2": "300 to 400 °C", "r²SCAN+rVV10": "350 to 400 °C", "optB88-vdW": "325 to 400 °C", "RPBE": "none"}}}